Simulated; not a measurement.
{"formula": "Na4Li5(BO3)3", "space_group": "C2/c", "property": "spin–orbit splittings at the band edges", "method": {"name": "r²SCAN with spin–orbit coupling", "program": "dft", "known_error": "In our tests on 11 semiconductors with no atom heavier than tellurium, r²SCAN's split-off energies were typically 5% under the measured ones (in Carrier and Wei, arXiv:cond-mat/0403409), while its gaps are usually too narrow, and its spin splittings have had only one test against measurement (Sakano et al., arXiv:1205.3005)."}, "notes": ["The bands, and so the gap, were made self-consistent with spin–orbit coupling, with no atom moved.", "The crystal has an inversion, which with time reversal keeps every level twofold, so no band's spins are split.", "Coordinates of k are in the reciprocal axes of the conventional cell.", "The remaining notes are on the crystal's structure and ground state.", "The gap in r²SCAN is typically 20 to 30% too narrow, by our tests."], "values": {"r²SCAN_gap_without_the_coupling_eV": 4.67, "r²SCAN_gap_with_the_coupling_eV": 4.67, "valence_top_at": "zone-boundary point k = (0.5, 0.5, 0)", "conduction_bottom_at": "Γ", "valence_spin_splitting_meV": 0, "valence_spin_splitting_coefficient_α_eV_Å": 0, "conduction_spin_splitting_meV": 0, "conduction_spin_splitting_coefficient_α_eV_Å": 0}, "structure": {"cell": {"a": 12.369, "b": 7.299, "c": 9.73, "beta": 107.62}, "sites": [["Na", "8f", 0.1213, 0.2422, 0.0152], ["Na", "8f", 0.2215, 0.4448, 0.2849], ["Li", "4e", 0, 0.2782, 0.25], ["Li", "8f", 0.0455, 0.0312, 0.6397], ["Li", "8f", 0.0928, 0.3898, 0.5116], ["B", "4e", 0, 0.6049, 0.25], ["B", "8f", 0.1676, 0.0845, 0.4039], ["O", "4e", 0, 0.7929, 0.25], ["O", "8f", 0.0275, 0.4943, 0.6448], ["O", "8f", 0.0879, 0.1205, 0.4763], ["O", "8f", 0.1456, 0.1463, 0.2631], ["O", "8f", 0.2365, 0.4855, 0.0291]], "relaxed_in": "r²SCAN", "starting_structure": "a measured one from the Crystallography Open Database"}, "ground_state": {"method": "r²SCAN", "program": "dft", "energy_above_hull_meV_per_atom": 0, "magnetic_order": "none"}, "notes_on_the_results": {"notes": ["Without the coupling, neither edge is a threefold level that lies clear of the other bands, so no split-off energy is given."]}, "run_times": {"this_property": ["r²SCAN+SOC single point with band energies (42 atoms, 24 k-points, with a search for the band edges): 27 min on 16 vCPUs (Intel Xeon)."]}}